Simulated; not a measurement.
{"formula": "Fe3CoRh2", "space_group": "Cmmm", "property": "magnetic ground state among collinear orders", "method": {"name": "r²SCAN", "program": "dft", "known_error": "On metals of V to Ni other than oxides and halides in our tests, it told rightly whether a magnet has a net moment or is an antiferromagnet in 82 of 96, made strong magnets' net moments 14% too large on average, and gave moments to 13 of 22 that have no magnetic order. Its competing phases and elements may have used any of our builds. Put on one zero, their energies agreed within 0.13 meV per atom in nine of ten, but about one magnetic run in fifty ended in another state."}, "notes": ["The moments are spins alone, and a site's is that within a sphere whose radius is about 0.4 of its atom's shortest bond.", "A label such as Fe1 counts that element's sites, in the structure's order.", "Moments that are too large can reverse the polarisation's sign, as they do in iron.", "r²SCAN puts the magnetic metals Cr, Fe and Co too low in energy beside many of their compounds, so one that has been made can seem unstable, most of all where that element is among its competing phases.", "In our tests r²SCAN made most magnetic metals' net moments too large, a few by over half. A weak moment can be several times too large, and even a large one may not be real."], "caution": "Some of these results are doubtful; see the notes after them.", "values": {"magnetic_order": "ferromagnetic", "kind_of_order_is_decided_in_this_method": true, "net_moment_μB_per_formula_unit": 13.56, "magnetisation_T": 2.06, "site_moments_μB": {"Fe1": 3.34, "Fe2": 3.3, "Co": 2.02, "Rh1": 1.05, "Rh2": 1.03, "Rh3": 1.04}, "spin_polarisation_at_fermi_level_percent": -69, "list_of_orders": [{"order": "parallel spins", "energy_meV_per_magnetic_atom": 0}, {"order": "spins opposed in none of the Co–Fe2 pairs at 2.48 Å, none at 2.51 Å, none of the Co–Fe1 pairs at 2.53 Å and all of the Fe1–Fe1 pairs at 3.02 Å", "energy_meV_per_magnetic_atom": 66}, {"order": "spins opposed in all of the Co–Fe2 pairs at 2.48 Å, none at 2.51 Å, none of the Co–Fe1 pairs at 2.53 Å and none of the Fe1–Fe1 pairs at 3.02 Å", "energy_meV_per_magnetic_atom": 160}]}, "structure": {"cell": {"a": 4.157, "b": 12.492, "c": 5.908}, "sites": [["Fe", "4k", 0, 0, 0.2447], ["Fe", "8n", 0, 0.3299, 0.2384], ["Co", "4i", 0, 0.1662, 0], ["Rh", "2b", 0.5, 0, 0], ["Rh", "2c", 0.5, 0, 0.5], ["Rh", "4j", 0, 0.1664, 0.5]], "relaxed_in": "r²SCAN", "starting_structure": "a calculated one from the Alexandria database"}, "ground_state": {"method": "r²SCAN", "program": "dft", "energy_above_hull_meV_per_atom": 16}, "notes_on_the_results": {"notes": ["By their coarse meshes of k-points, the list's energies can be several meV off.", "The polarisation is averaged over about 0.1 eV, and is negative since it favours the minority spin.", "This is the lowest state found from 31 collinear starts. The list's distances and energies, per Fe or Co atom, are from rougher runs with fewer k-points, on the structure relaxed from parallel spins. With the two compared states relaxed and with the full k-points, the best other state lies 59 meV per Fe or Co atom higher. The list leaves out further states, from +183 up.", "The ground state leaves out spin–orbit coupling, which is strong on Rh, and can change or remove the moments, and with them the order and any gap."]}}